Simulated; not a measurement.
{"formula": "SeS", "space_group": "C2", "property": "electric field gradients and quadrupole couplings", "method": {"name": "r²SCAN+rVV10", "program": "dft", "known_error": "In our tests on 74 crystals, 83 quadrupole couplings of various elements lay typically 10% from the measured ones, and within 25% four times in five, though small ones can be far off."}, "notes": ["The gradients are for atoms at rest. Vzz is the tensor's principal value of largest size. A coupling is the size of eQVzz/h, for the isotope's tabulated quadrupole moment Q (Stone, IAEA, INDC(NDS)-0833, 2021).", "The remaining notes are on the crystal's structure and ground state.", "The gap in r²SCAN+rVV10 is typically 20 to 30% too narrow, by our tests."], "caution": "The crystal's structure or ground state is in some doubt; see the notes after the results.", "structure": {"cell": {"a": 8.059, "b": 5.379, "c": 5.013, "beta": 89.93}, "sites": [["Se", "4c", 0.1086, 0, 0.1683], ["S", "4c", 0.0966, 0.3586, 0.3541]], "relaxed_in": "r²SCAN+rVV10", "starting_structure": "a calculated one from the Alexandria database"}, "values": {"sites": {"Se": {"Vzz_1e21_V_per_m2": -58.3, "asymmetry": 0.46}, "S": {"Vzz_1e21_V_per_m2": -24.8, "asymmetry": 0.63, "Vzz_axis": "at 88° to its shortest bond (to S)", "isotope": "33S", "quadrupole_coupling_size_MHz": 41.7, "highest_NQR_line_MHz": 22.2}}}, "ground_state": {"method": "r²SCAN+rVV10", "program": "dft", "energy_above_hull_meV_per_atom": 56, "magnetic_order": "none"}, "notes_on_the_results": {"notes": ["By Löwdin's projections, S's p orbital along the axis of Vzz holds 1.82 electrons, and the two across it 1.17 each on average. These counts move charge from anions to cations, so they compare only between sites with like neighbours, and to about 0.03 electron. In our tests such counts followed large changes of a gradient, but not always those of about 10%.", "The remaining notes are on the crystal's structure and ground state.", "The crystal's relaxation moved far from the starting structure.", "Another structure of this formula, one built by analogy with a form of TeSe, in space group P1, lies 13 meV per atom below the crystal."]}, "run_times": {"this_property": ["r²SCAN+rVV10 single point with electric field gradients (4 atoms, 360 k-points): 9 s on 4 vCPUs (AMD EPYC).", "r²SCAN+rVV10 single point (4 atoms, 360 k-points): 12 s on 4 vCPUs (AMD EPYC).", "Together these used 84 vCPU-seconds."]}}